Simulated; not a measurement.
{"title": "The residual resistivity of amorphous Ir36Ta54N10", "composition, at.%": {"Ir": 35.7, "Ta": 54.3, "N": 10.0}, "series": ["The residual resistivity of amorphous Ir–Ta–N with Ir:Ta about 2:3", "The residual resistivity of amorphous Ir–Ta–N with about 10 at.% N"], "method": "The Kubo–Greenwood formula, summed by our own script on the levels and velocities of plane-wave PAW DFT in VASP 6.6.1, in r²SCAN, PBEsol and LDA, all on structures that PBEsol relaxed at 520 eV on 2×2×2 k-points. Each method has one self-consistent run on each cell, on 8 other inequivalent k-points, at 400 eV, with a Gaussian smearing of 0.1 eV and the PBE PAW datasets N, Ta and Ir. The runs have no spin, and no moments were tried. A periodic cell conducts perfectly by itself, so each one's conductivity, as a mean over directions, was summed with an added scattering rate η of 0.1 to 0.5 eV (a Lorentzian's half width), and fitted to 1/(ρ + aη) + cη. The result is the cells' mean ρ, and the extrapolation is our own. The atoms are at rest, so it leaves out phonons, as well as grain boundaries, surfaces, spin–orbit coupling and localisation beyond the cell.", "structures found by": "Three glasses of 140 atoms in a cube were quenched on the learned potential PET-MAD-XS, which has no spin, with every mass set to 40 u. Each random packing was held at 4200 K for 4 ps, cooled to 1260 K at a fixed volume, in 20 ps, and then further at zero pressure. The learned potential PET-MAD relaxed its atoms, and PBEsol then relaxed those and its volume. That is a far faster quench than any real one, and a deposited film may be less dense, differently ordered, partly crystalline or of several phases.", "our tests": "We haven't tested the size of the glass's cell, or the speed of its quench.", "lab check": "This method missed its lab check on glasses. r²SCAN (or PBEsol, for one with moments) was off by a factor of 1.5 on average, where our limit for passing is 1.35, against the measured resistivities of 14 amorphous alloys of transition metals with Si, Al or N. It was too low for 12 of them, and sevenfold too low for the richest in Si. It also put two of Ti with Si in the wrong order, among three pairs that differ only in composition. All were of two elements, only one had N, and none had Cu, Ru, Rh, Ir, B, C, O or two transition metals.", "doubts": ["Some of these results are doubtful; see the notes after them."], "results": {"r²SCAN": {"the residual resistivity, in µΩ·cm": 193, "the same from each cell alone, µΩ·cm": [196, 181, 200], "the same from η of 0.2 to 0.6 eV, µΩ·cm": 191, "states at the Fermi level, per eV and atom": 0.57}, "PBEsol": {"the residual resistivity, in µΩ·cm": 179, "the same from each cell alone, µΩ·cm": [182, 169, 184], "the same from η of 0.2 to 0.6 eV, µΩ·cm": 177, "states at the Fermi level, per eV and atom": 0.62}, "LDA": {"the residual resistivity, in µΩ·cm": 174, "the same from each cell alone, µΩ·cm": [178, 165, 179], "the same from η of 0.2 to 0.6 eV, µΩ·cm": 172, "states at the Fermi level, per eV and atom": 0.63}}, "the methods' range, as % of their mean": 10, "each element's rough share of the states at the Fermi level within the atoms' spheres, in r²SCAN, %": {"Ir": 34, "Ta": 64, "N": 1}, "the relaxed cells, in PBEsol": {"density, g/cm³": 17.9, "shortest and typical distance from an atom of the first element to the nearest of the second, Å": {"N–N": [2.37, 2.92], "N–Ir": [2.04, 3.23], "N–Ta": [1.98, 2.07], "Ir–Ir": [2.53, 2.69], "Ir–Ta": [2.43, 2.57], "Ta–Ta": [2.66, 2.83]}}, "the first cell": {"vectors, Å": [[12.957, 0.0, 0.0], [0.0, 12.957, 0.0], [0.0, 0.0, 12.957]], "atoms, Å": [["N", 10.71, 5.4, 2.63], ["N", 0.37, 0.18, 8.59], ["N", 12.52, 5.38, 12.19], ["N", 1.01, 1.91, 10.64], ["N", 1.1, 7.9, 9.7], ["N", 12.44, 2.31, 4.27], ["N", 12.24, 9.37, 7.94], ["N", 10.16, 3.12, 2.27], ["N", 1.53, 1.27, 6.16], ["N", 4.97, 12.07, 12.62], ["N", 3.26, 9.0, 11.1], ["N", 1.58, 0.81, 3.58], ["N", 6.84, 10.96, 4.8], ["N", 0.72, 11.39, 4.12], ["Ta", 1.17, 6.15, 11.06], ["Ta", 8.73, 11.05, 3.88], ["Ta", 4.21, 3.48, 4.4], ["Ta", 4.56, 0.79, 11.34], ["Ta", 9.07, 2.09, 0.84], ["Ta", 12.89, 10.97, 9.02], ["Ta", 6.41, 7.36, 6.31], ["Ta", 3.37, 11.09, 11.53], ["Ta", 6.65, 0.25, 0.49], ["Ta", 1.88, 1.14, 12.59], ["Ta", 2.56, 3.33, 10.35], ["Ta", 5.08, 11.17, 5.92], ["Ta", 11.2, 1.34, 2.8], ["Ta", 0.7, 12.66, 2.01], ["Ta", 10.44, 5.68, 4.72], ["Ta", 6.49, 11.44, 11.31], ["Ta", 8.89, 5.89, 9.04], ["Ta", 2.81, 1.94, 2.46], ["Ta", 12.22, 4.08, 3.2], ["Ta", 11.22, 2.87, 5.93], ["Ta", 4.22, 5.94, 11.82], ["Ta", 6.13, 1.91, 2.61], ["Ta", 8.31, 4.5, 6.48], ["Ta", 8.91, 2.64, 4.03], ["Ta", 0.11, 5.24, 5.95], ["Ta", 3.28, 8.32, 0.09], ["Ta", 2.8, 5.88, 4.95], ["Ta", 5.83, 5.88, 8.77], ["Ta", 7.5, 0.18, 5.3], ["Ta", 9.97, 9.54, 8.33], ["Ta", 0.06, 0.41, 4.95], ["Ta", 7.04, 11.18, 8.61], ["Ta", 0.63, 2.26, 7.8], ["Ta", 6.0, 11.86, 3.04], ["Ta", 1.05, 9.13, 11.37], ["Ta", 11.82, 0.92, 0.08], ["Ta", 9.45, 8.48, 4.65], ["Ta", 5.38, 10.25, 0.71], ["Ta", 4.3, 11.77, 8.94], ["Ta", 11.52, 0.09, 7.41], ["Ta", 11.69, 11.27, 3.59], ["Ta", 4.38, 4.8, 1.7], ["Ta", 3.51, 1.65, 6.36], ["Ta", 5.93, 3.05, 7.91], ["Ta", 1.32, 6.79, 7.99], ["Ta", 12.88, 3.42, 11.52], ["Ta", 8.8, 4.79, 2.02], ["Ta", 0.21, 10.39, 6.14], ["Ta", 8.06, 7.94, 2.03], ["Ta", 11.71, 7.29, 12.31], ["Ta", 11.96, 7.64, 9.49], ["Ta", 1.35, 2.97, 5.01], ["Ta", 12.13, 0.8, 10.23], ["Ta", 0.81, 5.59, 1.0], ["Ta", 1.84, 12.48, 7.24], ["Ta", 11.68, 7.83, 6.72], ["Ta", 2.92, 4.24, 7.33], ["Ta", 11.06, 4.49, 0.59], ["Ta", 9.28, 12.51, 11.94], ["Ta", 2.88, 8.93, 9.09], ["Ta", 11.26, 7.23, 2.08], ["Ta", 1.26, 9.46, 3.17], ["Ta", 12.27, 10.27, 0.66], ["Ta", 9.15, 1.07, 9.32], ["Ta", 2.03, 0.2, 9.98], ["Ta", 2.71, 12.05, 4.15], ["Ta", 5.6, 3.77, 10.84], ["Ta", 9.59, 9.45, 12.82], ["Ta", 6.6, 5.93, 0.37], ["Ta", 3.8, 8.67, 5.01], ["Ta", 7.75, 9.85, 6.35], ["Ta", 6.64, 4.48, 3.54], ["Ta", 6.34, 9.02, 3.86], ["Ta", 5.35, 8.94, 10.51], ["Ta", 8.53, 4.37, 11.67], ["Ta", 3.88, 12.6, 1.34], ["Ir", 0.39, 2.73, 1.16], ["Ir", 5.66, 0.36, 7.05], ["Ir", 8.98, 12.17, 7.31], ["Ir", 0.37, 4.64, 8.92], ["Ir", 7.64, 1.78, 11.48], ["Ir", 5.13, 6.52, 3.92], ["Ir", 10.53, 10.61, 5.9], ["Ir", 0.82, 8.13, 0.94], ["Ir", 6.79, 3.42, 0.55], ["Ir", 0.58, 11.78, 11.75], ["Ir", 8.01, 3.46, 9.18], ["Ir", 7.14, 8.7, 12.51], ["Ir", 0.47, 6.56, 3.61], ["Ir", 3.92, 1.71, 8.87], ["Ir", 10.96, 5.23, 10.35], ["Ir", 7.05, 6.57, 10.9], ["Ir", 5.21, 9.28, 7.76], ["Ir", 6.62, 2.62, 5.43], ["Ir", 10.37, 2.41, 11.47], ["Ir", 3.78, 7.03, 7.15], ["Ir", 9.55, 7.83, 10.6], ["Ir", 1.35, 7.99, 5.69], ["Ir", 4.48, 2.2, 0.45], ["Ir", 9.07, 7.18, 6.79], ["Ir", 7.9, 10.85, 1.33], ["Ir", 4.78, 0.66, 4.39], ["Ir", 8.57, 10.22, 10.55], ["Ir", 11.43, 9.87, 11.07], ["Ir", 10.44, 11.85, 9.62], ["Ir", 8.94, 1.96, 6.84], ["Ir", 8.41, 0.39, 2.71], ["Ir", 9.21, 6.69, 0.03], ["Ir", 7.94, 6.49, 4.29], ["Ir", 11.09, 2.87, 8.68], ["Ir", 2.58, 4.02, 12.84], ["Ir", 7.54, 8.34, 8.75], ["Ir", 10.41, 12.11, 1.32], ["Ir", 3.87, 10.09, 2.89], ["Ir", 3.37, 5.67, 9.49], ["Ir", 2.07, 4.38, 2.87], ["Ir", 10.18, 9.56, 2.34], ["Ir", 2.87, 7.1, 2.54], ["Ir", 11.01, 5.3, 7.51], ["Ir", 5.33, 7.69, 1.58], ["Ir", 11.98, 8.64, 4.27], ["Ir", 5.3, 4.96, 6.26], ["Ir", 2.06, 10.62, 0.85], ["Ir", 6.37, 0.65, 9.5], ["Ir", 2.75, 10.2, 6.89], ["Ir", 10.23, 0.2, 4.98]]}, "notes_on_the_results": {"doubts": ["A relaxation stopped early, with forces of up to 0.09 eV/Å and pressures of up to 0.1 GPa."]}, "run_times": ["melting and quenching, on the learned potential PET-MAD-XS, 3 runs (140 atoms): 740 to 776 s each on 4 vCPUs (Intel Xeon).", "relaxations with the learned potential PET-MAD, and not DFT, 3 runs (140 atoms): 22 to 27 s each on 4 vCPUs (Intel Xeon).", "PBEsol relaxation, in VASP, 10 runs (140 atoms): 372 to 3,578 s each on 32 vCPUs (AMD EPYC, Intel Xeon).", "r²SCAN single point with optical matrix elements, in VASP, 3 runs (140 atoms): 1,937 to 2,907 s each on 32 vCPUs (AMD EPYC).", "PBEsol single point with optical matrix elements, in VASP, 3 runs (140 atoms): 797 to 1,415 s each on 32 vCPUs (AMD EPYC, Intel Xeon).", "LDA single point with optical matrix elements, in VASP, 3 runs (140 atoms): 762 to 1,156 s each on 32 vCPUs (AMD EPYC, Intel Xeon)."]}